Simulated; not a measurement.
{"formula": "CaLaY2As4", "space_group": "P2/m", "property": "orbital make-up of the electronic states", "method": {"name": "r²SCAN+rVV10, with Löwdin's projections of the states", "program": "our DFT code", "known_error": "In our tests on 61 crystals, our DFT code and VASP agreed within 0.05 eV on a centre and 1 point on a share nine times in ten, but another choice of orbitals often changes a share by 10 to 60% of itself, and typically moves a centre by 0.1 eV, or by 0.3 for an early metal's d and 0.7 for a metal's p."}, "notes": ["Our DFT code projects the states on free atoms' orbitals, made orthogonal by Löwdin's method, and our own script averages over energy, so counts and shares are approximate.", "A shell's centre is the mean energy of the middle 80% of its filled states, over all its element's atoms, and its marks are the means around their 10% and 90% points. Its count includes its share of the bonds, so a formally empty shell has one too.", "Energies are from the Fermi level, and states are counted down to −12 eV, or −17 for La 5d, Y 4d, As 4s and As 4p. A shell may have gaps between its marks, so its centre is a mean and needn't be a level. Weight in a distant band can pull a mark far out, and the centre too.", "Densities of states are of both spins, and are converged to about 5%, except beside narrow peaks and in dips. Those at the Fermi level are averaged over about 0.1 eV, so beside a steep edge they take in its tail.", "The rest of the states lies in shells that aren't named, such as most elements' outer s, or in no orbital, as between the atoms. Most metals' empty p shells aren't projected on, so their neighbours' counts and shares take in part of that weight.", "The empty d shell of Ca is projected on for the shares, and not for the counts.", "The d shells of Ca, La and Y are wide enough to take in part of the neighbours' states, so their weight in the filled states and at the Fermi level can be too high.", "The f shell of La is empty in the free atom, so its count is mixed in from other states, and its weight in the filled states and at the Fermi level depends much on the projection."], "values": {"filled_shells": {"La 5d": {"electrons_per_atom": 2.0, "centre_eV": null, "lower_mark_eV": null, "upper_mark_eV": -0.5}, "La 4f": {"electrons_per_atom": 0.2, "centre_eV": -0.87, "lower_mark_eV": -4.1, "upper_mark_eV": -0.2}, "Y 4d": {"electrons_per_atom": 1.9, "centre_eV": null, "lower_mark_eV": null, "upper_mark_eV": -0.6}, "As 4s": {"electrons_per_atom": 1.6, "centre_eV": -9.42, "lower_mark_eV": -9.9, "upper_mark_eV": -8.9}, "As 4p": {"electrons_per_atom": 4.1, "centre_eV": -1.32, "lower_mark_eV": -2.6, "upper_mark_eV": -0.3}}, "states_at_the_fermi_level_per_eV_per_atom": 0.47, "mean_states_per_eV_per_atom_in_ranges_from_the_fermi_level": {"−1.5 to 0 eV": 1.21, "−0.3 to 0 eV": 0.76, "0 to 0.3 eV": 0.28, "0 to 1.5 eV": 0.12}, "shares_at_the_fermi_level_percent": {"As 4p": 75, "Y 4d": 8, "Ca 3d": 6, "La 5d": 6, "La 4f": 2, "the rest": 2}, "states_at_the_fermi_level_per_eV_per_atom_of_its_element": {"Ca 3d": 0.23, "La 5d": 0.22, "La 4f": 0.084, "Y 4d": 0.16, "As 4s": 0.003, "As 4p": 0.71}}, "structure": {"cell": {"a": 7.222, "b": 4.197, "c": 7.337, "beta": 109.31}, "sites": [["Ca", "1a", 0, 0, 0], ["La", "1e", 0.5, 0.5, 0], ["Y", "1f", 0, 0.5, 0.5], ["Y", "1g", 0.5, 0, 0.5], ["As", "2m", 0.2437, 0, 0.7362], ["As", "2n", 0.2532, 0.5, 0.263]], "relaxed_in": "r²SCAN+rVV10", "starting_structure": "a calculated one from the Alexandria database"}, "ground_state": {"method": "r²SCAN+rVV10", "program": "our DFT code", "energy_above_hull_meV_per_atom": 72, "magnetic_order": "none"}, "notes_on_the_results": {"notes": ["Part of La 5d lies far down, among the s bands, which pull its lower mark down to −8.5 eV, and can pull its centre too, which comes out at −2.11 eV, so neither is given as a value.", "Part of Y 4d lies far down, among the s bands, which pull its lower mark down to −8.5 eV, and can pull its centre too, which comes out at −2.00 eV, so neither is given as a value.", "Within 1.5 eV of the Fermi level the density of states, per eV and atom and averaged over about 0.1 eV, is highest (1.76) at −0.95 eV. It stays above half of that from −1.58 to −0.53 eV, which reaches beyond those 1.5 eV. Within 1.5 eV of the Fermi level it is lowest (0.016) at +0.85 eV."]}, "run_times": {"this_property": ["Our DFT code, r²SCAN+rVV10 single point with density of states, 2 runs (8 atoms, 225 k-points, 1,600-point k-mesh for the density of states): 36 to 37 s each on 16 vCPUs (AMD EPYC).", "Of these, the runs added for the analysis of the shells (methods run: r²SCAN+rVV10) used 9.6 vCPU-minutes.", "Of these, the runs added for the analysis of the Fermi level (methods run: r²SCAN+rVV10) used 9.9 vCPU-minutes.", "A calculation may also rest on runs that weren't added for it."]}}